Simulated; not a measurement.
{"formula": "Ba2Ag2TeSF2", "space_group": "P4mm", "property": "dielectric response", "method": {"name": "r²SCAN perturbation theory, at 0 K", "program": "dft", "known_error": "In our tests against measurements, in r²SCAN, electronic permittivities over 5, in transition metals' compounds, were typically 16% too high (12 crystals), and static ones under 20 in those compounds were 13% off (10, mostly measured at room temperature)."}, "notes": ["The indices and the reflectance, at normal incidence, hold well below the gap and above the vibrations, and the polarisability is by Clausius and Mossotti's relation. A single permittivity is a mean over directions, and the single index and the reflectance follow from the mean electronic permittivity. The principal indices are listed lowest first, and the birefringence is their spread.", "Tensors have x along a and y in the plane of a and b, and a Born tensor is that of the atom at its site's listed position, with a row for each direction of the field. An element's sites are numbered in the structure's order.", "The listed frequencies are harmonic, at Γ and transverse, with each degenerate set given once. Stability away from Γ wasn't calculated.", "The static permittivity is for a cell that keeps its shape, so it leaves out any part from a piezoelectric strain.", "The values leave out spin–orbit coupling.", "The remaining notes are on the crystal's structure and ground state.", "r²SCAN puts Cu's and Ag's filled d levels too high, so such a compound's gap is typically 0.6 to 1.1 eV too narrow, and can close.", "With spin–orbit coupling a gap in r²SCAN is usually too narrow, so it needn't be nearer the real one than the gap without."], "caution": "Some of these results are doubtful; see the notes after them.", "structure": {"cell": {"a": 4.389, "c": 9.609}, "sites": [["Ag", "2c", 0.5, 0, 0], ["Ba", "1a", 0, 0, 0.3124], ["Ba", "1b", 0.5, 0.5, 0.6223], ["Te", "1a", 0, 0, 0.8064], ["S", "1b", 0.5, 0.5, 0.1673], ["F", "2c", 0.5, 0, 0.4706]], "relaxed_in": "r²SCAN", "starting_structure": "a calculated one from the Open Quantum Materials Database"}, "values": {"static_permittivity": 15.0, "electronic_permittivity": 5.18, "ionic_permittivity": 9.83, "refractive_index": 2.28, "principal_refractive_indices": [2.087, 2.364, 2.364], "birefringence": 0.276, "reflectance_below_the_gap": 0.152, "electronic_polarisability_Å3_per_formula_unit": 25.7, "static_permittivity_tensor": [[16.0, 0, 0], [0, 16.0, 0], [0, 0, 13.0]], "electronic_permittivity_tensor": [[5.59, 0, 0], [0, 5.59, 0], [0, 0, 4.36]], "born_charges_e": [{"site": "Ag", "mean": 0.99, "tensor": [[1.08, 0, 0], [0, 1.34, 0], [0, 0, 0.54]]}, {"site": "Ba1", "mean": 3.03, "tensor": [[2.8, 0, 0], [0, 2.8, 0], [0, 0, 3.49]]}, {"site": "Ba2", "mean": 2.93, "tensor": [[2.74, 0, 0], [0, 2.74, 0], [0, 0, 3.33]]}, {"site": "Te", "mean": -1.97, "tensor": [[-2.24, 0, 0], [0, -2.24, 0], [0, 0, -1.43]]}, {"site": "S", "mean": -2.43, "tensor": [[-2.78, 0, 0], [0, -2.78, 0], [0, 0, -1.74]]}, {"site": "F", "mean": -1.77, "tensor": [[-1.42, 0, 0], [0, -1.52, 0], [0, 0, -2.36]]}], "infrared_active_frequencies_cm-1": [40, 57, 75, 84, 102, 112, 129, 146, 188, 198, 246, 272], "permittivity_that_each_adds": [0.68, 0.0, 0.76, 0.57, 3.11, 0.57, 0.38, 1.38, 0.72, 1.14, 0.04, 0.46], "other_optical_frequencies_cm-1": [69, 204], "highest_polar_longitudinal_frequency_cm-1": 333}, "ground_state": {"method": "r²SCAN", "program": "dft", "energy_above_hull_meV_per_atom": 12, "magnetic_order": "none"}, "notes_on_the_results": {"notes": ["The k-mesh may be coarse for the vibrations. It wasn't refined further, since a small error in their forces would change the static permittivity by under 4%.", "Of the 9.83 that the ions add to the mean permittivity, 3.11 comes from the vibration at 102 cm⁻¹ (kinetic energy 43% Te, 29% Ba and 17% S), 1.38 from that at 146 cm⁻¹ (72% S, 12% Te and 12% Ag) and 1.14 from that at 198 cm⁻¹ (89% F and 11% Ba). The lowest vibration that adds 0.1 or more is at 40 cm⁻¹ (75% Ag and 15% Ba), and adds 0.68. The polar vibrations' mean frequency, weighted by what each adds and taken over inverse squares, is 93 cm⁻¹.", "The lowest optical vibration's kinetic energy is 75% Ag and 15% Ba, and the highest one's 76% F and 17% S."]}, "run_times": {"this_property": ["r²SCAN DFPT Γ-point phonons, permittivity and Born charges with their ground state (8 atoms, 72 k-points, 200-point k-mesh for the density and further k-points of its own for the field's response): 44 s on 16 vCPUs (Intel Xeon)."]}}